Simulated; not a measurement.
{"formula": "MgZnAl3", "space_group": "P2_1/m", "property": "orbital make-up of the electronic states", "method": {"name": "r²SCAN, with Löwdin's projections of the states", "program": "our DFT code", "known_error": "In our tests on 61 crystals, our DFT code and VASP agreed within 0.05 eV on a centre and 1 point on a share nine times in ten, but another choice of orbitals often changes a share by 10 to 60% of itself, and typically moves a centre by 0.1 eV, or by 0.3 for an early metal's d and 0.7 for a metal's p."}, "notes": ["Our DFT code projects the states on free atoms' orbitals, made orthogonal by Löwdin's method, and our own script averages over energy, so counts and shares are approximate.", "A shell's centre is the mean energy of the middle 80% of its filled states, over all its element's atoms, and its marks are the means around their 10% and 90% points. Its count includes its share of the bonds, so a formally empty shell has one too.", "In our tests against measurement (in arXiv:1505.05245 and arXiv:2007.11150), r²SCAN put the d states of Zn and Cd 1.6 to 3.2 eV too high.", "Energies are from the Fermi level, and states are counted down to −17 eV. A shell may have gaps between its marks, so its centre is a mean and needn't be a level. Weight in a distant band can pull a mark far out, and the centre too.", "Densities of states are of both spins, and are converged to about 5%, except beside narrow peaks and in dips. Those at the Fermi level are averaged over about 0.1 eV, so beside a steep edge they take in its tail."], "caution": "Some of these results are doubtful; see the notes after them.", "values": {"filled_shells": {"Zn 3d": {"electrons_per_atom": 9.9, "centre_eV": -8.18, "lower_mark_eV": -8.4, "upper_mark_eV": -7.9}, "Al 3p": {"electrons_per_atom": 2.5, "centre_eV": -4.06, "lower_mark_eV": -8.3, "upper_mark_eV": -0.8}}, "states_at_the_fermi_level_per_eV_per_atom": 0.38, "mean_states_per_eV_per_atom_in_ranges_from_the_fermi_level": {"−1.5 to 0 eV": 0.33, "−0.3 to 0 eV": 0.37, "0 to 0.3 eV": 0.37, "0 to 1.5 eV": 0.39}, "shares_at_the_fermi_level_percent": {"Al 3p": 51, "Zn 3d": 1, "the rest": 48}, "states_at_the_fermi_level_per_eV_per_atom_of_its_element": {"Zn 3d": 0.015, "Al 3p": 0.32}}, "structure": {"cell": {"a": 5.035, "b": 5.386, "c": 6.91, "beta": 111.27}, "sites": [["Mg", "2e", 0.0704, 0.25, 0.3547], ["Zn", "2e", 0.6708, 0.25, 0.5423], ["Al", "2e", 0.0664, 0.25, 0.9024], ["Al", "4f", 0.4966, 0.5027, 0.1943]], "relaxed_in": "r²SCAN", "starting_structure": "a calculated one from the Alexandria database"}, "ground_state": {"method": "r²SCAN", "program": "our DFT code", "energy_above_hull_meV_per_atom": 106, "magnetic_order": "none"}, "notes_on_the_results": {"notes": ["Within 1.5 eV of the Fermi level the density of states, per eV and atom and averaged over about 0.1 eV, is highest (0.42) at +1.30 eV. Within 1.5 eV of the Fermi level it is lowest (0.27) at the lower end of that range.", "The rest of the states lies in shells that aren't named, such as most elements' outer s, or in no orbital, as between the atoms. At the Fermi level it is so large that the named shells are a poor description. Most metals' empty p shells aren't projected on, so their neighbours' counts and shares take in part of that weight."]}, "run_times": {"this_property": ["Our DFT code, r²SCAN single point with density of states (10 atoms, 336 k-points, 1,680-point k-mesh for the density of states): 35 s on 16 vCPUs (Intel Xeon)."]}}